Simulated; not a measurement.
{"formula": "Ca5Ga2Ge", "space_group": "I4/mcm", "property": "magnetic moments under pressure", "method": {"name": "r²SCAN, from cells of slightly less and more volume with the shape and atoms relaxed, at 0 K", "program": "dft", "known_error": "In our tests of r²SCAN on three strongly magnetic metals, the net moment's fall with pressure was within 12% of the measured one in two of them, but three times too small in YFe₂, and in 29 crystals whose d ln m/d ln V was 1 or more, another meta-GGA found no magnetic order in half, and typically differed by a factor of two in the rest."}, "caution": "Some of these results are doubtful; see the notes after them.", "structure": {"cell": {"a": 7.86, "c": 14.657}, "sites": [["Ca", "4c", 0, 0, 0], ["Ca", "16l", 0.179, 0.679, 0.1434], ["Ga", "8h", 0.3897, 0.8897, 0], ["Ge", "4a", 0, 0, 0.25]], "relaxed_in": "r²SCAN", "starting_structure": "a calculated one from the Alexandria database"}, "values": {"log_moment_slope_with_log_volume": -1.58, "hydrostatic_bulk_modulus_GPa": 35.2}, "ground_state": {"method": "r²SCAN", "program": "dft", "energy_above_hull_meV_per_atom": 44, "magnetic_order": "ferromagnetic", "kind_of_order_is_decided_in_this_method": false}, "notes_on_the_results": {"notes": ["With 2% less and more volume (steps of 0.02 in ln V), and the shape and atoms relaxed, in the same magnetic order, the pressure changes by +0.73 and −0.68 GPa, which is a bulk modulus of 35.2 GPa. Each 1% of volume changes a by 0.28% and c by 0.43%.", "The integral of the spin density's size, which is 0.10 μB per atom, changes by +3.15% when squeezed and by −3.17% when stretched, so d ln m/d ln V is −1.58. The net moment changes by +0.027 and −0.027 μB per formula unit.", "Its elastic constants didn't settle whether the structure is mechanically stable, and these results are for it with its symmetry kept.", "The remaining notes are on the crystal's structure and ground state.", "The magnetic order is undecided, since the lowest states are too close to rank with confidence. DFT often gives a metal weak moments that the real one lacks, so this one's may not be real."]}, "run_times": {"this_property": ["r²SCAN relaxation in a fixed cell, 7 runs (16 atoms, 200 k-points, spin-polarised): from 25 s (1 step) to 81 s (3 steps) on 16 vCPUs (Intel Xeon), summing to 6.4 min."]}}